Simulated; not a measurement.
{"formula": "CaF", "space_group": "P4/nmm", "property": "Bader charges", "method": {"name": "r²SCAN+rVV10, with Bader's analysis of an all-electron density by linearised augmented plane waves (LAPW), on the structure that was relaxed by PAW", "program": "The DFT code, after a first analysis in the DFT code", "known_error": "LAPW is used since a first analysis by PAW showed a very flat density between the atoms. There a small change of the density can create, remove or multiply the electrons outside the atoms, and the DFT code warns that even a small error or strain can change an atom's charge by over 1 e. We give no figure for LAPW's own error, and these values are for one functional, one volume and one k-mesh, and for its default basis. A larger basis can still change or remove a faint maximum."}, "notes": ["A Bader charge is not an oxidation state: in a salt it's usually smaller, and in an alloy it also counts how the atoms share the space.", "Our own script averages the atoms' charges, and gives any maximum of the density on a bond between two like atoms of a non-metal or metalloid to those atoms.", "Electrons between the atoms, as in an electride, count as an atom's unless the density has a maximum there."], "structure": {"origin_choice": 2, "cell": {"a": 3.872, "c": 5.697}, "sites": [["Ca", "2c", 0.25, 0.25, 0.2256], ["F", "2a", 0.75, 0.25, 0]], "relaxed_in": "r²SCAN+rVV10", "starting_structure": "a calculated one from the Alexandria database"}, "values": {"mean_charges_e": {"Ca": 0.89, "F": -0.89}, "mean_basin_volumes_Å3": {"Ca": 27.8, "F": 14.9}}, "ground_state": {"method": "r²SCAN+rVV10", "program": "dft", "energy_above_hull_meV_per_atom": 45, "magnetic_order": "none"}, "notes_on_the_results": {"notes": ["LAPW finds no maxima of the density that belong to no atom, but a small change of the density could create some.", "A run by PAW on the same build, with a cutoff of 700 eV, has no electrons outside the atoms, and the same charges within 0.01 e."]}, "run_times": {"this_property": ["r²SCAN+rVV10 single point with Bader charges (4 atoms, 2,304 k-points): 12 s on 4 vCPUs (AMD EPYC).", "r²SCAN+rVV10 all-electron LAPW single point with Bader charges (4 atoms, 2,304 k-points): 96 s on 4 vCPUs (Intel Xeon).", "r²SCAN+rVV10 single point with Bader charges (4 atoms, 2,304 k-points, 700 eV cutoff): 35 s on 4 vCPUs (Intel Xeon).", "Together these used 9.5 vCPU-minutes."]}}